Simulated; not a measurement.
{"series": "On fluorinated α-Al₂O₃(0001), with 10.2 F per nm², one Al atom takes one NH₂ after another", "what_changes": "their number", "about": "These values are gathered from the members' own records, and the series may have further members that aren't given here. A pair of members is compared in the methods that have both. The methods disagree on it if two put it in opposite orders, each by more than any stated margin, and it's otherwise too close to tell if one is within that margin. Signs are counted likewise. A percentage is null where the mean size is within the margin. Agreement between methods doesn't show that they're right.", "quantities": [{"quantity": "the energy to take up the last ligand from its acid, in eV", "methods_and_checks": ["A model of a step in thermal atomic layer etching. Materials and reagents are varied systematically, so this pair needn't be a known or workable etch. Each value is the energy of its equation's right side less the left, so a large positive one is a very unfavourable step. What isn't in square brackets is a gas. Each gas is the one written molecule, though some would condense or form dimers, as those of Al and Ga do strongly. Plane-wave PAW DFT, with no zero-point terms. Learned potentials proposed the structures, r²SCAN+rVV10 converged them, and any other method is a single point on those. RPBE has no dispersion term, so can put a state that dispersion binds, as it does a large adsorbed molecule, far too high. This sort missed our check against the temperatures at which chlorosilanes and TiCl₄ begin to etch fluoride powders, which tests only an order. Over 17 cases, the energy of an atom's whole removal from one flat face in r²SCAN+rVV10 put 28 of 38 like pairs (74%) in the measured order, where the mark was 75% and chance gives 50%. Those cases rest on seven slabs, and no other ligand or sort of surface was tested. With two or more ligands on the atom, one search alone can miss a far lower form. "], "members": [{"member": "1", "note": "[surface] + NH₃ → [Al with 1 NH₂] + HF. It starts from a rebuilt surface, 0.97 eV below the prepared one in r²SCAN+rVV10, in which the Al atom has moved 5.5 Å and has 3 F and 3 O as neighbours. Its own record lists a doubt.", "r²SCAN+rVV10": 0.09, "HSE06-D3(BJ)": -0.06, "rev-vdW-DF2": 0.03, "RPBE": 0.13, "ωB97M-V": 0.04}, {"member": "2", "note": "[Al with 1 NH₂] + NH₃ → [Al with 2 NH₂] + HF. It starts from a rebuilt surface, 0.97 eV below the prepared one in r²SCAN+rVV10, in which the Al atom has moved 5.5 Å and has 3 F and 3 O as neighbours. Its own record lists a doubt.", "r²SCAN+rVV10": 0.36, "HSE06-D3(BJ)": 0.21, "rev-vdW-DF2": 0.3, "RPBE": 0.41, "ωB97M-V": 0.3}, {"member": "3", "note": "[Al with 2 NH₂] + NH₃ → [Al with 3 NH₂] + HF. It starts from a rebuilt surface, 0.97 eV below the prepared one in r²SCAN+rVV10, in which the Al atom has moved 5.5 Å and has 3 F and 3 O as neighbours. Its own record lists a doubt.", "r²SCAN+rVV10": 0.92, "HSE06-D3(BJ)": 0.77, "rev-vdW-DF2": 0.84, "RPBE": 0.95, "ωB97M-V": 0.85}], "agreement": {"margin": 0.03, "all methods but RPBE": {"on_each_member's_sign": {"agree": 2, "disagree": 1}, "on_each_pair's_order": {"agree": 3, "disagree": 0}}, "all methods": {"on_each_member's_sign": {"agree": 2, "disagree": 1}, "on_each_pair's_order": {"agree": 3, "disagree": 0}}, "HSE06-D3(BJ) against r²SCAN+rVV10": {"on_each_member's_sign": {"agree": 2, "disagree": 1}, "on_each_pair's_order": {"agree": 3, "disagree": 0}, "mean_difference": -0.15, "mean_absolute_difference_as_percent_of_the_mean_size": 32.8, "mean_absolute_difference_in_changes_between_members_as_percent_of_their_mean_size": 0.0}, "rev-vdW-DF2 against r²SCAN+rVV10": {"on_each_member's_sign": {"agree": 2, "disagree": 0, "too_close_to_tell": 1}, "on_each_pair's_order": {"agree": 3, "disagree": 0}, "mean_difference": -0.0667, "mean_absolute_difference_as_percent_of_the_mean_size": 14.6, "mean_absolute_difference_in_changes_between_members_as_percent_of_their_mean_size": 2.4}, "ωB97M-V against r²SCAN+rVV10": {"on_each_member's_sign": {"agree": 3, "disagree": 0}, "on_each_pair's_order": {"agree": 3, "disagree": 0}, "mean_difference": -0.06, "mean_absolute_difference_as_percent_of_the_mean_size": 13.1, "mean_absolute_difference_in_changes_between_members_as_percent_of_their_mean_size": 2.4}, "RPBE against r²SCAN+rVV10": {"on_each_member's_sign": {"agree": 3, "disagree": 0}, "on_each_pair's_order": {"agree": 3, "disagree": 0}, "mean_difference": 0.04, "mean_absolute_difference_as_percent_of_the_mean_size": 8.8, "mean_absolute_difference_in_changes_between_members_as_percent_of_their_mean_size": 2.4}}}, {"quantity": "the energy for the atom to leave with its ligands, in eV", "methods_and_checks": ["A model of a step in thermal atomic layer etching. Materials and reagents are varied systematically, so this pair needn't be a known or workable etch. Each value is the energy of its equation's right side less the left, so a large positive one is a very unfavourable step. What isn't in square brackets is a gas. Each gas is the one written molecule, though some would condense or form dimers, as those of Al and Ga do strongly. Plane-wave PAW DFT, with no zero-point terms. Learned potentials proposed the structures, r²SCAN+rVV10 converged them, and any other method is a single point on those. RPBE has no dispersion term, so can put a state that dispersion binds, as it does a large adsorbed molecule, far too high. This sort missed our check against the temperatures at which chlorosilanes and TiCl₄ begin to etch fluoride powders, which tests only an order. Over 17 cases, the energy of an atom's whole removal from one flat face in r²SCAN+rVV10 put 28 of 38 like pairs (74%) in the measured order, where the mark was 75% and chance gives 50%. Those cases rest on seven slabs, and no other ligand or sort of surface was tested. With two or more ligands on the atom, one search alone can miss a far lower form. "], "members": [{"member": "1", "note": "[Al with 1 NH₂] → [vacancy] + AlF₂(NH₂). It starts from a rebuilt surface, 0.97 eV below the prepared one in r²SCAN+rVV10, in which the Al atom has moved 5.5 Å and has 3 F and 3 O as neighbours. Its own record lists a doubt.", "r²SCAN+rVV10": 5.23, "HSE06-D3(BJ)": 5.14, "rev-vdW-DF2": 4.68, "RPBE": 3.58, "ωB97M-V": 5.08}, {"member": "2", "note": "[Al with 2 NH₂] → [vacancy] + AlF(NH₂)₂. It starts from a rebuilt surface, 0.97 eV below the prepared one in r²SCAN+rVV10, in which the Al atom has moved 5.5 Å and has 3 F and 3 O as neighbours. Its own record lists a doubt.", "r²SCAN+rVV10": 5.9, "HSE06-D3(BJ)": 5.9, "rev-vdW-DF2": 5.38, "RPBE": 4.19, "ωB97M-V": 5.77}, {"member": "3", "note": "[Al with 3 NH₂] → [vacancy] + Al(NH₂)₃. It starts from a rebuilt surface, 0.97 eV below the prepared one in r²SCAN+rVV10, in which the Al atom has moved 5.5 Å and has 3 F and 3 O as neighbours. Its own record lists a doubt.", "r²SCAN+rVV10": 6.14, "HSE06-D3(BJ)": 6.23, "rev-vdW-DF2": 5.67, "RPBE": 4.39, "ωB97M-V": 6.04}], "agreement": {"margin": 0.03, "all methods but RPBE": {"on_each_member's_sign": {"agree": 3, "disagree": 0}, "on_each_pair's_order": {"agree": 3, "disagree": 0}}, "all methods": {"on_each_member's_sign": {"agree": 3, "disagree": 0}, "on_each_pair's_order": {"agree": 3, "disagree": 0}}, "HSE06-D3(BJ) against r²SCAN+rVV10": {"on_each_member's_sign": {"agree": 3, "disagree": 0}, "on_each_pair's_order": {"agree": 3, "disagree": 0}, "mean_difference": 0.0, "mean_absolute_difference_as_percent_of_the_mean_size": 1.0, "mean_absolute_difference_in_changes_between_members_as_percent_of_their_mean_size": 19.8}, "rev-vdW-DF2 against r²SCAN+rVV10": {"on_each_member's_sign": {"agree": 3, "disagree": 0}, "on_each_pair's_order": {"agree": 3, "disagree": 0}, "mean_difference": -0.513, "mean_absolute_difference_as_percent_of_the_mean_size": 8.9, "mean_absolute_difference_in_changes_between_members_as_percent_of_their_mean_size": 8.8}, "ωB97M-V against r²SCAN+rVV10": {"on_each_member's_sign": {"agree": 3, "disagree": 0}, "on_each_pair's_order": {"agree": 3, "disagree": 0}, "mean_difference": -0.127, "mean_absolute_difference_as_percent_of_the_mean_size": 2.2, "mean_absolute_difference_in_changes_between_members_as_percent_of_their_mean_size": 5.5}, "RPBE against r²SCAN+rVV10": {"on_each_member's_sign": {"agree": 3, "disagree": 0}, "on_each_pair's_order": {"agree": 3, "disagree": 0}, "mean_difference": -1.7, "mean_absolute_difference_as_percent_of_the_mean_size": 29.6, "mean_absolute_difference_in_changes_between_members_as_percent_of_their_mean_size": 11.0}}}, {"quantity": "the energy of the whole removal from this site, in eV", "methods_and_checks": ["A model of a step in thermal atomic layer etching. Materials and reagents are varied systematically, so this pair needn't be a known or workable etch. Each value is the energy of its equation's right side less the left, so a large positive one is a very unfavourable step. What isn't in square brackets is a gas. Each gas is the one written molecule, though some would condense or form dimers, as those of Al and Ga do strongly. Plane-wave PAW DFT, with no zero-point terms. Learned potentials proposed the structures, r²SCAN+rVV10 converged them, and any other method is a single point on those. RPBE has no dispersion term, so can put a state that dispersion binds, as it does a large adsorbed molecule, far too high. This sort missed our check against the temperatures at which chlorosilanes and TiCl₄ begin to etch fluoride powders, which tests only an order. Over 17 cases, the energy of an atom's whole removal from one flat face in r²SCAN+rVV10 put 28 of 38 like pairs (74%) in the measured order, where the mark was 75% and chance gives 50%. Those cases rest on seven slabs, and no other ligand or sort of surface was tested. With two or more ligands on the atom, one search alone can miss a far lower form. "], "members": [{"member": "1", "note": "[surface] + NH₃ → [vacancy] + AlF₂(NH₂) + HF. It starts from a rebuilt surface, 0.97 eV below the prepared one in r²SCAN+rVV10, in which the Al atom has moved 5.5 Å and has 3 F and 3 O as neighbours. Its own record lists a doubt.", "r²SCAN+rVV10": 5.32, "HSE06-D3(BJ)": 5.08, "rev-vdW-DF2": 4.71, "RPBE": 3.71, "ωB97M-V": 5.12}, {"member": "2", "note": "[surface] + 2 NH₃ → [vacancy] + AlF(NH₂)₂ + 2 HF. It starts from a rebuilt surface, 0.97 eV below the prepared one in r²SCAN+rVV10, in which the Al atom has moved 5.5 Å and has 3 F and 3 O as neighbours. Its own record lists a doubt.", "r²SCAN+rVV10": 6.35, "HSE06-D3(BJ)": 6.05, "rev-vdW-DF2": 5.71, "RPBE": 4.72, "ωB97M-V": 6.11}, {"member": "3", "note": "[surface] + 3 NH₃ → [vacancy] + Al(NH₂)₃ + 3 HF. It starts from a rebuilt surface, 0.97 eV below the prepared one in r²SCAN+rVV10, in which the Al atom has moved 5.5 Å and has 3 F and 3 O as neighbours. Its own record lists a doubt.", "r²SCAN+rVV10": 7.51, "HSE06-D3(BJ)": 7.15, "rev-vdW-DF2": 6.84, "RPBE": 5.87, "ωB97M-V": 7.23}], "agreement": {"margin": 0.03, "all methods but RPBE": {"on_each_member's_sign": {"agree": 3, "disagree": 0}, "on_each_pair's_order": {"agree": 3, "disagree": 0}}, "all methods": {"on_each_member's_sign": {"agree": 3, "disagree": 0}, "on_each_pair's_order": {"agree": 3, "disagree": 0}}, "HSE06-D3(BJ) against r²SCAN+rVV10": {"on_each_member's_sign": {"agree": 3, "disagree": 0}, "on_each_pair's_order": {"agree": 3, "disagree": 0}, "mean_difference": -0.3, "mean_absolute_difference_as_percent_of_the_mean_size": 4.7, "mean_absolute_difference_in_changes_between_members_as_percent_of_their_mean_size": 5.5}, "rev-vdW-DF2 against r²SCAN+rVV10": {"on_each_member's_sign": {"agree": 3, "disagree": 0}, "on_each_pair's_order": {"agree": 3, "disagree": 0}, "mean_difference": -0.64, "mean_absolute_difference_as_percent_of_the_mean_size": 10.0, "mean_absolute_difference_in_changes_between_members_as_percent_of_their_mean_size": 2.7}, "ωB97M-V against r²SCAN+rVV10": {"on_each_member's_sign": {"agree": 3, "disagree": 0}, "on_each_pair's_order": {"agree": 3, "disagree": 0}, "mean_difference": -0.24, "mean_absolute_difference_as_percent_of_the_mean_size": 3.8, "mean_absolute_difference_in_changes_between_members_as_percent_of_their_mean_size": 3.7}, "RPBE against r²SCAN+rVV10": {"on_each_member's_sign": {"agree": 3, "disagree": 0}, "on_each_pair's_order": {"agree": 3, "disagree": 0}, "mean_difference": -1.63, "mean_absolute_difference_as_percent_of_the_mean_size": 25.4, "mean_absolute_difference_in_changes_between_members_as_percent_of_their_mean_size": 1.4}}}]}